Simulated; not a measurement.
{"formula": "AlOCl", "space_group": "Pmmn", "property": "relaxed structure and ground state", "method": {"name": "LAK", "program": "VASP 6.6.1", "in_general": "The crystal is relaxed with density functional theory in VASP, a plane-wave PAW code, using LAK, a meta-GGA functional, with spin. DFT starts from a learned potential's guess (PET-MAD or PET-OMat) where that lies near the starting structure, and from the starting structure too where the guess goes far. A few collinear magnetic orders are tried wherever a moment survives, and the relaxation keeps the starting symmetry unless such an order lowers it. All this is at 0 K, for perfectly ordered crystals, without zero-point energy, spin–orbit coupling, a Hubbard U or long-range dispersion forces. VASP gives the energies, forces and stresses, and our own optimiser moves the atoms and the cell, with the stress corrected for the finite cutoff."}, "structure": {"origin_choice": 2, "cell": {"a": 3.161, "b": 3.618, "c": 7.848}, "sites": [["Al", "2a", 0.25, 0.25, 0.1055], ["O", "2b", 0.25, 0.75, 0.0486], ["Cl", "2b", 0.25, 0.75, 0.6815]], "relaxed_in": "LAK", "starting_structure": "a calculated one from the Materials Project", "before_relaxation": {"space_group": "Pmmn", "origin_choice": 2, "cell": {"a": 3.141, "b": 3.619, "c": 7.926}, "sites": [["Al", "2a", 0.25, 0.25, 0.1036], ["O", "2b", 0.25, 0.75, 0.0486], ["Cl", "2b", 0.25, 0.75, 0.6856]]}}, "values": {"volume_Å3_per_atom": 14.96, "density_g_per_cm3": 2.9, "formation_energy_eV_per_atom": -2.631, "band_gap_eV": 6.93, "least_direct_gap_eV": 7.21, "magnetic_order": "none"}, "notes_on_the_results": {"notes": ["Relaxed AlOCl: space group Pmmn, 6 atoms in the primitive cell, 14.96 Å³ per atom, 2.90 g/cm³", "Neighbours: Al has 4 O (2 at 1.86 and 2 at 1.99 Å) and 2 Cl at 2.30 Å [AlO₄Cl₂ octahedron, angles 82 to 105°]. O has 4 Al (2 at 1.86 and 2 at 1.99 Å). Cl has 2 Al at 2.30 Å (87° apart). The shortest Al–Al distance is 2.92 Å.", "The strongest bonds, judged by their lengths, form layers, and the shortest contact between those is Cl–Cl at 3.73 Å.", "Formation energy: −2.631 eV per atom, from fcc Al (space group Fm-3m), O₂ molecules and Cl₂ molecules.", "Magnetism: no moments survive from a start with parallel spins.", "Band gap (LAK): 6.93 eV, indirect, from a point near k = (0.42, 0, 0.5) to Γ. The least direct gap is 7.21 eV, at Γ. Here k is in the reciprocal axes of the conventional cell."]}, "run_times": {"this_calculation": ["VASP, LAK single point (6 atoms, 60 k-points, spin-polarised, light settings): 29 s on 4 vCPUs (AMD EPYC).", "The learned potential PET-OMat, finite-difference Hessian to precondition DFT's relaxation, 2 runs (6 atoms): 8 to 15 s each on 4 vCPUs.", "VASP, LAK relaxation, 2 runs (6 atoms): 71 s (60 k-points, 4 steps) and 89 s (216 k-points, 3 steps) on 4 vCPUs (AMD EPYC).", "VASP, LAK single point with band energies (6 atoms, 100 k-points, bands at 146 k-points): 93 s on 4 vCPUs (AMD EPYC).", "Together these used 20 vCPU-minutes."]}}